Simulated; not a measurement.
{"guest": "Nb", "face": "NiAl(100)", "about": "Nb in place of Ni, from the face inwards. That bears on whether it gathers at the face of a growing film of NiAl, or is buried in it. The face was cut from the crystal with a = 2.88 Å, with Al outermost.", "method": "Plane-wave PAW DFT in VASP 6.6.1, with its usual datasets at 450 eV. rev-vdW-DF2 made the structures, from the proposals of the learned potential PET-MAD. RPBE, BEEF-vdW and r²SCAN+rVV10 are single points on those, with all lengths scaled to each one's own lattice. The face is an ideal one, in a small cell with no other defect, and energies are electronic unless they say otherwise. The slab is Al40Ni32, 11.5 Å thick with its lowest 24 atoms held, in a cell of 0.66 nm² by 25 Å. Its k-mesh is 3×3 for structures and 4×4 shifted for energies, which are extrapolated from a Gaussian smearing of 0.2 eV, and have a dipole correction. The slab's runs have no spin, and each state was tested for a magnet from one start in rev-vdW-DF2. Against rev-vdW-DF2's, lengths are +1.3% in RPBE, +0.7% in BEEF-vdW, -0.7% in r²SCAN+rVV10. The guest is counted from solid Nb, and the atom that it replaces from ferromagnetic solid Ni, which needn't be in equilibrium with this compound.", "search": "One Ni atom was replaced in each of 2 of its planes. At each site, PET-MAD relaxed 32 starts up to 1.5 Å off the site, and DFT the lowest one or two that stayed within 2.4 Å of it and left the other atoms on theirs. Any structure in which whole planes of the film had slid was set aside, even if lower, since these values are for the unfaulted film. The guest may be lower between the atoms, on top of the face, or where a neighbour has filled the site, none of which is sought here, and nor is any barrier.", "known_errors": ["Our check against measurements, mostly quoted ones, had only lone atoms in pure metals, with no halogen and only two on a lattice site. It added the interstitials' zero-point energies. For the deepest H's energy against the enthalpy of solution in the bulk, in 14 cases (H), rev-vdW-DF2 was off by a mean 0.11 eV (24% of their mean size), and by 21% in the changes between them, which met our mark. The first figure is 42% in RPBE, 52% in BEEF-vdW and 23% in r²SCAN+rVV10. For the face's state against the deepest, beside the enthalpy of segregation, in 15 cases (C, S, Si and H), rev-vdW-DF2 was off by a mean 0.29 eV (23% of their mean size), and by 56% in the changes between them, which missed our mark. The first figure is 25% in RPBE, 25% in BEEF-vdW and 30% in r²SCAN+rVV10. Those on a lattice site were off by 0.70 eV (50%) and 0.75 eV (79%), against measurements that we had marked beforehand as weak.", "In random samples, the differences between a case's states and tops moved by a mean 0.01 eV (1% of their mean size) and at most 0.10 eV, in 174 cases, with two more k-points each way in rev-vdW-DF2. Lone atoms' formation energies then moved by a mean 0.01 eV (1% of their mean size) and at most 0.14 eV, in 171 cases. The Bader charges' grid wasn't tested.", "Our DFT code, a second code with its own datasets, differed on the energies between states and tops by a mean 0.02 eV (1% of their mean size) and at most 0.14 eV, in 122 cases, and in r²SCAN+rVV10 by a mean 0.02 eV (1% of their mean size) and at most 0.15 eV, in 122 cases. It didn't repeat the formation energies.", "On lattice sites, a larger slab moved those differences in rev-vdW-DF2 by a mean 0.11 eV (13% of their mean size) and at most 0.53 eV, in 18 cases, and the formation energies by a mean 0.09 eV (5% of their mean size) and at most 0.59 eV, in 20 cases.", "Between the atoms, a larger slab moved those differences in rev-vdW-DF2 by a mean 0.08 eV (4% of their mean size) and at most 0.37 eV, in 9 cases, and the formation energies by a mean 0.05 eV (4% of their mean size) and at most 0.20 eV, in 9 cases.", "With three times the starts, on the same potential, 1 of 119 states and 1 of 15 tops were new or over 0.05 eV lower."], "sites": [{"site_under_the_outermost_atoms_Å": 1.4, "the_guest_lies": "in the site", "formation_energy_eV": {"rev-vdW-DF2": 1.55, "RPBE": 1.43, "BEEF-vdW": 1.48, "r²SCAN+rVV10": 1.7, "range": "0.27 eV, 18% of their mean size", "signs": "agree"}, "energy_over_that_at_4.3_Å_eV": {"rev-vdW-DF2": -0.99, "RPBE": -0.95, "BEEF-vdW": -0.98, "r²SCAN+rVV10": -1.09, "range": "0.14 eV, 14% of their mean size", "signs": "agree"}, "in_rev-vdW-DF2": {"move_off_the_site_Å": 0.35, "height_over_the_clean_face's_outermost_atoms_Å": -1.01, "nearest_neighbours_Å": {"Al": [2.58, 2.58, 2.58, 2.58, 2.74, 2.74, 2.74, 2.75], "Ni": [2.94, 2.94, 2.94, 2.94]}, "bader_charge_e": -0.79, "largest_move_of_a_film_atom_Å": 0.31, "it_and_its_neighbours_Å": "Nb 0.00 0.00 -1.01; Al 0.00 -2.28 0.19; Al -2.28 0.00 0.19; Al 0.00 2.28 0.19; Al 2.28 0.00 0.19; Al 2.05 0.00 -2.84; Al 0.00 2.05 -2.84; Al 0.00 -2.05 -2.84; Al -2.05 0.00 -2.84; Ni 2.06 2.06 -1.38; Ni 2.06 -2.06 -1.38; Ni -2.06 2.06 -1.38; Ni -2.06 -2.06 -1.38"}}, {"site_under_the_outermost_atoms_Å": 4.3, "the_guest_lies": "in the site", "formation_energy_eV": {"rev-vdW-DF2": 2.54, "RPBE": 2.38, "BEEF-vdW": 2.46, "r²SCAN+rVV10": 2.79, "range": "0.41 eV, 16% of their mean size", "signs": "agree"}, "in_rev-vdW-DF2": {"move_off_the_site_Å": 0.1, "height_over_the_clean_face's_outermost_atoms_Å": -4.2, "nearest_neighbours_Å": {"Al": [2.61, 2.61, 2.61, 2.61, 2.62, 2.62, 2.62, 2.62], "Ni": [2.9, 2.9, 2.9, 2.9, 2.91, 2.93]}, "bader_charge_e": -0.98, "largest_move_of_a_film_atom_Å": 0.21, "it_and_its_neighbours_Å": "Nb 0.00 0.00 -4.20; Al 2.11 0.00 -5.74; Al 0.00 2.11 -5.74; Al 0.00 -2.11 -5.74; Al -2.11 0.00 -5.74; Al -2.13 0.00 -2.67; Al 2.13 0.00 -2.67; Al 0.00 2.13 -2.67; Al 0.00 -2.13 -2.67; Ni 2.05 -2.05 -4.22; Ni -2.05 2.05 -4.23; Ni 2.05 2.05 -4.23; Ni -2.05 -2.05 -4.23; Ni 0.00 0.00 -1.30; Ni 0.00 0.00 -7.13"}}], "doubts": ["Some of these results are doubtful; see the notes after them."], "notes_on_the_results": {"doubts": ["The clean slab may be a magnet, as its test with spin gave no usable energy.", "The state at 1.4 Å isn't the lowest that was found. A structure with one of the film's atoms moved by over 1.5 Å lies 0.11 eV lower, in rev-vdW-DF2 on the structures' mesh, and such structures weren't sought for themselves."]}, "run_times": ["rev-vdW-DF2 single points on a crystal at several volumes in VASP, 3 runs (1 to 2 atoms): 356 to 382 s each on 16 vCPUs (AMD EPYC).", "RPBE single points on a crystal at several volumes in VASP, 3 runs (1 to 2 atoms): 25 to 41 s each on 16 vCPUs (AMD EPYC, Intel Xeon).", "BEEF-vdW single points on a crystal at several volumes in VASP, 3 runs (1 to 2 atoms): 380 to 385 s each on 16 vCPUs (AMD EPYC).", "r²SCAN+rVV10 single points on a crystal at several volumes in VASP, 3 runs (1 to 2 atoms): 86 to 106 s each on 16 vCPUs (AMD EPYC).", "a search with the learned potential PET-MAD, 3 runs (72 atoms): 48 to 51 s each on 16 vCPUs (AMD EPYC, Intel Xeon).", "rev-vdW-DF2 relaxation of a slab in VASP, with the learned potential PET-MAD choosing the steps, 5 runs (72 atoms): 341 to 762 s each on 16 vCPUs (AMD EPYC, Intel Xeon).", "rev-vdW-DF2 single point on a slab in VASP, with Bader's charges by critic2, 3 runs (72 atoms): 390 to 515 s each on 16 vCPUs (AMD EPYC, Intel Xeon).", "RPBE, BEEF-vdW and r²SCAN+rVV10 single points on a slab in VASP, 3 runs (72 atoms): 1,831 to 2,369 s each on 16 vCPUs (Intel Xeon).", "rev-vdW-DF2 test for spin in VASP, 3 runs (72 atoms): 1,215 to 9,641 s each on 16 vCPUs (AMD EPYC, Intel Xeon)."]}